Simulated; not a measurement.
{"formula": "InSiSe3", "space_group": "P-31m", "property": "lattice thermal conductivity", "of": {"temperature_K": 600}, "method": {"name": "the phonons' Boltzmann equation with three-phonon, four-phonon and isotope scattering, and wave-like tunnelling between branches, on forces from r²SCAN+rVV10", "program": "The DFT code, phono3py 4.13 and FourPhonon 1.3, with our own scripts for the force constants", "known_error": "In our test of r²SCAN+rVV10 near 300 K on 14 crystals of layers or chains, and none of molecules, it was typically a factor of 1.4 from the measured value, and mostly too high."}, "notes": ["The crystal is taken as perfectly ordered, and any mixing of its elements on one kind of site, as in a solid solution, would usually lower the conductivity, and greatly if their masses differ widely.", "The conductivity is a mean over directions, for the perfect lattice as it is at 0 K, whether or not that survives to this temperature.", "The force constants were fitted to the forces in 96 randomly displaced supercells, with Born charges found by perturbation theory with r²SCAN.", "Across weak bonds the value is the least sure: in three layered crystals, other random supercells moved it by 11 to 24%, and the ratio of the best direction to the worst by up to 37%.", "The strongest bonds set the cubic forces' share, which says little of a loosely held atom.", "The carriers' medians are weighted by the heat that each mode carries, and that of the free path needn't be the product of the other two. These medians follow whichever modes still carry the heat, so more scattering can raise them.", "The carriers' speed along a direction is only its part that way, and the figures that name no direction are of the mean.", "Branches are counted from the lowest at each wavevector.", "The phonons' mesh has 1,089 wavevectors, and a listed mode's share of the heat is that of all its equivalent wavevectors together. The modes nearest Γ also stand for the longer waves that the mesh misses, so their shares, and those of the lowest frequencies, depend on the mesh.", "Tunnelling between branches is in the conductivity, and is left out of the shares of the heat and of the medians.", "The grains' walls are taken to scatter every phonon. The values by axis within one grain have the bulk crystal's tunnelling.", "Wavevectors q are in the reciprocal axes of the conventional cell.", "The remaining notes are on the crystal's structure and ground state.", "The gap in r²SCAN+rVV10 is typically 20 to 30% too narrow, by our tests."], "values": {"conductivity_W_per_m_K": 1.7, "conductivity_by_axis_W_per_m_K": {"a": 2.1, "b": 2.1, "c": 0.78}, "isotopically_pure_conductivity_W_per_m_K": 1.7, "conductivity_in_100_nm_grains_W_per_m_K": 1.2, "conductivity_by_axis_within_one_100_nm_grain_W_per_m_K": {"a": 1.6, "b": 1.6, "c": 0.47}, "frequency_below_which_heat_is_carried_in_100_nm_grains_cm-1": {"50%": 39, "90%": 86}, "percent_of_heat_by_the_lowest_three_branches_in_100_nm_grains": 73, "lattice_thermal_diffusivity_mm2_per_s": 1.0, "isochoric_heat_capacity_MJ_per_m3_K": 1.62, "heat_carriers": {"median_free_path_nm": 24, "median_speed_km_per_s": 2.4, "median_lifetime_ps": 9.7, "percent_of_heat_capacity_that_carries_half_the_heat": 0.85}, "heat_carriers_along_the_best_direction": {"median_speed_km_per_s": 2.0, "median_lifetime_ps": 7.7, "percent_of_heat_capacity_that_carries_half_the_heat": 0.53}, "heat_carriers_along_the_worst_direction": {"median_speed_km_per_s": 1.5, "median_lifetime_ps": 31, "percent_of_heat_capacity_that_carries_half_the_heat": 0.08}, "frequency_below_which_heat_is_carried_cm-1": {"50%": 30, "90%": 76}, "percent_of_heat_by_frequency_cm-1": {"0 to 20": 20, "20 to 40": 41, "40 to 60": 18, "60 to 80": 13, "80 to 100": 3, "100 to 120": 1, "over 120": 4}, "percent_of_heat_by_branch": {"1": 24, "2": 25, "3": 31, "4": 11, "5": 2, "6": 1, "7 to 30": 7}, "modes_that_carry_the_most_heat": [{"branch": 3, "at": "q = (1/11, 0, 1/9)", "equivalent_wavevectors": 12, "frequency_cm-1": 26, "speed_km_per_s": 4.2, "lifetime_ps": 21, "percent_of_heat": 7.3}, {"branch": 3, "at": "q = (1/11, 0, 0)", "equivalent_wavevectors": 6, "frequency_cm-1": 25, "speed_km_per_s": 4.5, "lifetime_ps": 26, "percent_of_heat": 5.5}, {"branch": 1, "at": "q = (1/11, 0, 1/9)", "equivalent_wavevectors": 12, "frequency_cm-1": 14, "speed_km_per_s": 2.0, "lifetime_ps": 56, "percent_of_heat": 4.6}, {"branch": 2, "at": "q = (1/11, 0, 1/9)", "equivalent_wavevectors": 12, "frequency_cm-1": 16, "speed_km_per_s": 2.4, "lifetime_ps": 31, "percent_of_heat": 3.6}, {"branch": 2, "at": "q = (1/11, 0, 0)", "equivalent_wavevectors": 6, "frequency_cm-1": 14, "speed_km_per_s": 2.6, "lifetime_ps": 39, "percent_of_heat": 2.9}, {"branch": 3, "at": "q = (0, 0, 1/9)", "equivalent_wavevectors": 2, "frequency_cm-1": 14, "speed_km_per_s": 2.4, "lifetime_ps": 110, "percent_of_heat": 2.6}, {"branch": 3, "at": "q = (1/11, 0, 2/9)", "equivalent_wavevectors": 12, "frequency_cm-1": 30, "speed_km_per_s": 2.9, "lifetime_ps": 17, "percent_of_heat": 2.4}, {"branch": 2, "at": "q = (1/11, 0, 4/9)", "equivalent_wavevectors": 12, "frequency_cm-1": 31, "speed_km_per_s": 3.3, "lifetime_ps": 13, "percent_of_heat": 2.1}], "heat_capacity_weighted_anharmonic_linewidth_percent_of_frequency": 3.9, "cubic_forces_at_classical_thermal_displacements_percent_of_harmonic": 23, "four_phonon_percent_of_heat_carrying_phonons_scattering": 11, "tunnelling_percent_of_conductivity": 10}, "structure": {"cell": {"a": 6.519, "c": 6.788}, "sites": [["In", "2c", "1/3", "2/3", 0], ["Si", "2e", 0, 0, 0.1677], ["Se", "6k", 0.3362, 0, 0.2608]], "relaxed_in": "r²SCAN+rVV10", "starting_structure": "a calculated one, made by putting other elements into a structure from the Materials Project or the Crystallography Open Database and relaxing it with the learned potential PET-OMat"}, "ground_state": {"method": "r²SCAN+rVV10", "program": "dft", "energy_above_hull_meV_per_atom": 0, "magnetic_order": "none"}, "notes_on_the_results": {"notes": ["The conductivity would be 12% higher without four-phonon scattering, and 3% lower in the relaxation-time approximation.", "Our own correction for the longest sound waves, which phono3py's mesh samples poorly, gives 11% of the conductivity.", "Tunnelling isn't calculated again for the mean values without four-phonon scattering, with one isotope of each element and in grains, but is held at 0.17 W/(m K).", "By the fitted force constants, the lowest optical mode at Γ is 50 cm⁻¹, with 63% of its kinetic energy on In and 37% on Se; and the lowest mode of the waves that double the cell, at A, is 20 cm⁻¹, moving the atoms mostly perpendicular to c, with 59% of its kinetic energy on Se and 34% on In. Under 40 cm⁻¹ the fit can be off by tens of cm⁻¹, and can hide a weak instability.", "A separate calculation of its harmonic spectrum, by frozen waves, found no imaginary mode at its own wavevectors."]}, "run_times": {"this_property": ["Drawing of randomly displaced supercells: 2 s on 4 vCPUs (AMD EPYC).", "r²SCAN+rVV10 single point, 94 runs: from 8 s (30 atoms, 12 k-points) to 45 s (50 atoms, 2×2×2 k-mesh) on 16 vCPUs, summing to 24 min.", "r²SCAN+rVV10 single point, 6 runs (30 atoms, 2×2×2 k-mesh): 15 to 22 s each on 4 vCPUs (AMD EPYC), summing to 1.9 min.", "r²SCAN DFPT permittivity and Born charges with their ground state (10 atoms, 4×4×4 k-mesh, 6×6×6 k-mesh for the density and further k-points of its own for the field's response): 51 s on 16 vCPUs (AMD EPYC).", "phono3py and FourPhonon, phonon Boltzmann transport with three-phonon scattering and randomly sampled four-phonon processes, after a fit of force constants to given forces (10 atoms, 1,089 three-phonon q-points): 5.1 min on 16 vCPUs (Intel Xeon).", "Together these used 8.1 vCPU-hours."]}}